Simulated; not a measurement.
{"property": "capture of carriers at a defect's level", "host": "wurtzite GaN", "formula": "GaN", "space_group": "P6_3mc", "defect": "Ca on a site of Ga next to an interstitial Li", "symbol": "Ca_Ga–Li_i", "level": "(+1/0)", "series": ["Capture at the levels of Ca_Ga–Li_i in wurtzite GaN", "Capture at the (+1/0) level of Ca_Ga in wurtzite GaN, alone and with a neighbouring defect", "Capture at the (+1/0) level of Li_i in wurtzite GaN, alone and with a neighbouring defect"], "method": "Every value is calculated by DFT, and not measured, in our plane-wave PAW DFT code. Each is under its method's name: the screened hybrid HSE06; DD-r²SCAN, which is r²SCAN with a share of 1/ε∞ = 0.184 of unscreened exact exchange; the middle-range hybrid HISS; or plain r²SCAN, whose gap is too narrow. The cell has 156 sites, on r²SCAN's lattice, with one mean-value k-point and smooth cutoffs centred on 480 eV (HSE06 and HISS) and 510 eV (DD-r²SCAN and r²SCAN). Each charge's start came from a search of many sites, shapes and spins in r²SCAN and HSE06, on an earlier build. HSE06 relaxed those starts. To find two states that a downhill path joins, one charge's structure is then given the other charge and relaxed. Each method relaxed both states at those spins, and followed each along the line through the minima, with closed shells kept unpolarised. Lower electronic states were searched for at both minima's structures, and not at the other points. The points take a looser SCF tolerance than the default, which moved a test's energy by under 0.2 meV. Where the carrier leaves its orbital on the defect, the difference of the two curves is extended as a straight line. Levels have Kumagai and Oba's correction (Phys. Rev. B 89, 195205), and count from that method's own band edges. The ions beyond the cell are added, as a second vibration that a point charge displaces, to the relaxation energies, Huang–Rhys factors, light, barriers and cross-sections. Cross-sections follow Alkauskas, Yan and Van de Walle (Phys. Rev. B 90, 075202), on each method's anharmonic curves. All take HSE06's electron–phonon coupling with the bands within 26 meV of the edge, uncorrected for the cell's charge, and a point charge's Sommerfeld factor at HSE06's harmonic mean mass. That analysis is by our own code. There is no spin–orbit coupling, dispersion term, vibrational entropy or narrowing of the gap by vibrations.", "lab_check": {"result": "This kind missed most of the marks that were set before it was compared with measurements. Only its levels passed. The figures are HSE06's, mostly for Si, Ge and GaN, and no gate oxide or silicon nitride was checked.", "levels": "Passed in HSE06 and DD-r²SCAN, and missed in the other two. 55 of 57 were found, and missed by 0.13 eV on average (10% of the gap), and by up to 0.67. DD-r²SCAN's missed by 0.13, HISS's by 0.18 and r²SCAN's by 0.28. Differences within a host missed by 0.14 eV, which is 90% of their mean size, though those over 0.2 eV had the right sign in 93% of pairs. The only three in oxides (Ga₂O₃ and ZnO) were all about 0.4 eV too shallow (34 to 71% of their depth). HSE06's gaps of GaN and AlN are 8% too narrow, and the other hybrids' 5 to 16% too wide. Oxides' gaps may be further off.", "relaxation_energies": "Missed. 20 were too large by 0.17 eV on average (53% of the measured mean), as an offset and not a factor, and the other hybrids' were larger still. In GaN about 0.07 eV of that comes from how the measured ones are defined. Changes within a host were good to 28%, and those over 0.1 eV had the right sign in 96% of pairs. Ten phonon energies were 37% too low, largely as they leave out the ions beyond the cell.", "light": "Missed. All 16 energies were too low, by 0.45 eV on average (17%; DD-r²SCAN's missed by 12% and HISS's by 11%) and by up to 1.3 in ZnO, though changes over 0.2 eV within a host all had the right sign. Ten widths in GaN were within 11% on average, but their order was unreliable.", "cross_sections": "Missed badly. 30 of 44 got a value. The 16 that release under three times their relaxation energy were off by a median factor of 10, and by up to 10⁵. The other 14 were off by a median factor of about 6,000, and by up to 10¹⁰ or more, nearly all too low, as were all 7 at attractive centres.", "barriers": "Missed. The cross-sections' own had a value for only 11, which missed by 0.02 eV on average, or as much as their size. Of the 16 classical barriers on the curves, 8 were under 0.1 eV, and the rest were 0.12 to 2.3 eV. So a high barrier or a small cross-section here doesn't show that the real capture is slow."}, "known_error": "A random sample, of 69 levels of 25 defects, was repeated in HSE06 in a cell about twice as large, at one k-point. In gaps over 2 eV the levels moved by 0.3% of the gap on average, the relaxation energies by 1.5% of their mean and the barriers by 5% of theirs. In narrower gaps those were 1.3%, 7% and 27%, the last mostly in a few cases. Cross-sections typically moved under twofold, but at worst by over 10⁵ (in Ge). By the later, fuller set of those repeats, about one in nine distances between the minima, and one in seven Huang–Rhys factors, moved by 10% or more. Searching 26 crossings in all coordinates changed their barriers by about 20% of their mean, and lowered 5 by over 0.1 eV. In a small cell, VASP's HSE06 repeated 172 sums of the two relaxation energies to 0.3% of their mean in the wider gaps, and to 0.5% in the narrower. In one more it ended in another electronic state, and was 55% higher. A barrier that rests on an extended curve is rough. Searching 61 defects again, with three times the random moves, found a lower state at 7 of their 183 stable charges (4%).", "definitions": "Q is the mass-weighted distance along the straight line from the higher charge's minimum (x = 0) to the lower's (x = 1). A charge's relaxation energy is its energy at the other's structure above its own minimum. Its phonon energy is from the cell's curvature along Q about that minimum, and its Huang–Rhys factor counts the phonons in its relaxation. A barrier on the curves is the least classical energy at which the two states meet, with the carrier at its band's edge. Tunnelling or a crossing off the line can make a real activation energy far lower, and a repulsive centre's field adds to it. Marcus's is (released − λ)²/4λ, for the mean relaxation energy λ, where the two are within twofold. A capture is inverted if it releases more than the final charge's relaxation energy. Light's energies are vertical ones, between the level and that band's edge. They're given where they lie in the gap and both charges keep the carrier on the defect, and don't show that it glows. A width is at half height, for a Gaussian. It takes one vibration along the line for all those in the cell, and so is narrower than they would give wherever soft and stiff ones both take part. A cross-section is for direct capture by many phonons alone, into one final structure, and is the coefficient over √(3kT/m), with the density-of-states mass. It leaves out capture through excited or hydrogen-like states, other vibrations, Auger capture and light, so a real one can be far larger. The carrier is taken to be in its band, though many oxides trap holes by themselves. A host's atom between the sites, with an empty site beside it, has sometimes just swung aside by about 1 Å, with its bonds whole. A small v is a vacancy.", "notes_with_values_in_HSE06_unless_they_name_another_method": ["Some of these results are doubtful; see the notes after them."], "band_gap_eV": {"HSE06": 3.21, "DD-r²SCAN": 3.69, "HISS": 4.06, "r²SCAN": 2.36}, "level_above_valence_band_eV": {"HSE06": 0.32, "DD-r²SCAN": 0.61, "HISS": 0.67, "r²SCAN": -0.06}, "distance_between_the_minima_u½Å": {"HSE06": 1.8, "DD-r²SCAN": 1.85, "HISS": 1.92, "r²SCAN": 1.43}, "longest_move_of_an_atom_Å": {"HSE06": 0.11, "DD-r²SCAN": 0.11, "HISS": 0.12, "r²SCAN": 0.08}, "part_of_each_relaxation_energy_from_ions_beyond_the_cell_eV": 0.14, "states": [{"charge": 1, "net_spin_μB": 1, "structure_in_HSE06": "One Ca lies 0.37 Å from a 4-fold site of Ga, with 5 N at 2.17 to 2.88 Å and 1 Li at 2.46 Å. One Li lies between the sites, with 3 N at 1.95 to 2.01 Å, 5 Ga at 2.35 to 2.47 Å and 1 Ca at 2.46 Å. Those two atoms are 2.46 Å apart.", "relaxation_is_a_rough_one_from_an_extended_curve_in": "HSE06 and r²SCAN", "relaxation_energy_eV": {"HSE06": 0.53, "DD-r²SCAN": 0.58, "HISS": 0.69, "r²SCAN": 0.36}, "phonon_energy_meV": {"HSE06": 32, "DD-r²SCAN": 33, "HISS": 35, "r²SCAN": 26}, "Huang_Rhys_factor": {"HSE06": 14.0, "DD-r²SCAN": 15.0, "HISS": 17.0, "r²SCAN": 10.0}}, {"charge": 0, "net_spin_μB": 0, "structure_in_HSE06": "One Ca lies on a 4-fold site of Ga, with 5 N at 2.15 to 2.93 Å and 1 Li at 2.43 Å. One Li lies between the sites, with 3 N at 1.96 to 1.98 Å, 5 Ga at 2.36 to 2.43 Å and 1 Ca at 2.43 Å. Those two atoms are 2.43 Å apart.", "relaxation_energy_eV": {"HSE06": 0.63, "DD-r²SCAN": 0.67, "HISS": 0.74, "r²SCAN": 0.45}, "phonon_energy_meV": {"HSE06": 36, "DD-r²SCAN": 37, "HISS": 38, "r²SCAN": 36}, "Huang_Rhys_factor": {"HSE06": 15.0, "DD-r²SCAN": 16.0, "HISS": 17.0, "r²SCAN": 10.0}}], "electron_capture": {"reaction": "Ca_Ga–Li_i(+1) + e⁻ → Ca_Ga–Li_i(0)", "centre": "attractive", "energy_released_eV": {"HSE06": 2.89, "DD-r²SCAN": 3.08, "HISS": 3.39, "r²SCAN": 2.42}, "Marcus's_barrier_eV": {"HSE06": 2.29, "DD-r²SCAN": 2.43, "HISS": "over 2.5", "r²SCAN": "over 2.5"}, "emitted_light_eV": {"HSE06": 2.26, "DD-r²SCAN": 2.42, "HISS": 2.65, "r²SCAN": 1.98}, "its_width_at_0_K_eV": {"HSE06": 0.41, "DD-r²SCAN": 0.42, "HISS": 0.44, "r²SCAN": 0.39}, "absorbed_light_that_frees_the_carrier_eV": {"DD-r²SCAN": 3.66}, "doubts_on_the_cross_section": "In HSE06 the capture releases over three times its relaxation energy, where one vibration gives far too little, and other routes usually take over. The coupling along the line is very weak, as it is where symmetry forbids it, so other vibrations, or a band just past the edge, may carry the capture. An attractive centre often captures much faster through its hydrogen-like states.", "direct_multiphonon_cross_section_at_300_K_cm²": {"HSE06": "under 1e-24", "DD-r²SCAN": "under 1e-24", "HISS": "under 1e-24", "r²SCAN": "under 1e-24"}, "in_HSE06": {"coupling_eV_per_u½Å": 0.0022, "coupling_taken_at": "Ca_Ga–Li_i(+1)", "Sommerfeld_factor_at_300_K": 7.4}}, "hole_capture": {"reaction": "Ca_Ga–Li_i(0) + h⁺ → Ca_Ga–Li_i(+1)", "centre": "neutral", "energy_released_eV": {"HSE06": 0.32, "DD-r²SCAN": 0.61, "HISS": 0.67, "r²SCAN": -0.06}, "barrier_rests_on_an_extended_curve_in": "HSE06, DD-r²SCAN and r²SCAN", "barrier_on_the_curves_eV": {"HSE06": 0.02, "DD-r²SCAN": 0.0, "HISS": 0.0}, "Marcus's_barrier_eV": {"HSE06": 0.03, "DD-r²SCAN": 0.0, "HISS": 0.0, "r²SCAN": 0.13}, "absorbed_light_that_frees_the_carrier_eV": {"HSE06": 0.95, "DD-r²SCAN": 1.28, "HISS": 1.41, "r²SCAN": 0.39}, "direct_multiphonon_cross_section_at_300_K_cm²": {"HSE06": 4e-15, "DD-r²SCAN": 1.1e-14, "HISS": 1e-14, "r²SCAN": 2.5e-17}, "its_range_among_the_hybrids_in_decades": 0.4, "in_HSE06": {"coupling_eV_per_u½Å": 0.029, "coupling_taken_at": "Ca_Ga–Li_i(+1)", "Sommerfeld_factor_at_300_K": 1.0, "coefficient_at_300_K_cm³_per_s": 4e-08, "cross_section_cm²": {"150 K": 5.7e-15, "450 K": 3.2e-15}, "its_activation_energy_near_300_K_eV": -0.01}}, "agreement_between_methods": {"the_level_lies": {"in the gap's lower half": "HSE06, DD-r²SCAN and HISS", "outside the gap": "r²SCAN"}, "the_lower_barrier_on_the_curves_is": {"the hole's": "HSE06, DD-r²SCAN, HISS and r²SCAN"}, "the_electron's_capture_is": {"inverted": "HSE06, DD-r²SCAN, HISS and r²SCAN"}, "the_hole's_capture_is": {"not inverted": "HSE06, HISS and r²SCAN", "inverted": "DD-r²SCAN"}, "range_of_λ_among_the_hybrids_as_percent_of_its_mean": 21}, "atoms_in_HSE06": {"orbital_that_takes_the_carrier": "By Löwdin's projections at x = 0.5 and one k-point, which can make like atoms differ, it has 64% on N4 (mostly p), 6% on N9 (mostly p) and 6% on N8 (mostly p), and 6% on the half of the atoms that is furthest from the defect.", "bonds_and_near_distances_that_change_most_Å_from_+1_to_0": ["Ga6–N4 1.996 → 1.892", "N4–Ga7 1.963 → 1.883", "N4–Ga8 1.961 → 1.881", "N7–Ca1 2.883 → 2.934", "Ga6–N7 1.950 → 1.992", "Ga5–Li1 2.465 → 2.428"], "columns": "atom | place at x = 0, in Å from the defect's middle | move to x = 1, in Å | moments at x = 0 and 1, in μB | Bader charges likewise", "nearest_atoms": ["Ca1 | 0.88 -0.51 -0.69 | -0.06 0.04 0.04 | 0.07 0.00 | 1.45 1.44", "Li1 | -0.88 0.51 0.69 | -0.03 0.01 0.04 | 0.00 0.00 | 0.85 0.85", "N1 | 0.61 -0.35 1.61 | -0.01 0.01 0.04 | 0.00 0.00 | -1.79 -1.79", "N2 | -0.94 2.35 1.49 | 0.00 0.00 0.00 | 0.00 0.00 | -1.74 -1.74", "N3 | -2.51 -0.35 1.49 | -0.01 0.00 0.00 | 0.00 0.00 | -1.74 -1.74", "N4 | 2.71 -1.55 -1.24 | -0.09 0.05 0.02 | 0.67 0.00 | -1.31 -1.75", "N5 | -1.12 -1.35 -1.10 | -0.03 -0.03 -0.02 | 0.01 0.00 | -1.74 -1.75", "N6 | 0.62 1.65 -1.10 | 0.01 0.04 -0.02 | 0.01 0.00 | -1.74 -1.75", "Ga1 | -0.96 2.52 -0.51 | 0.01 0.00 0.00 | 0.00 0.00 | 1.65 1.65", "Ga2 | -2.67 -0.42 -0.51 | 0.00 -0.01 0.00 | 0.00 0.00 | 1.65 1.65", "Ga3 | -0.94 -1.35 2.22 | -0.01 -0.01 0.01 | 0.00 0.00 | 1.66 1.66", "Ga4 | 0.71 1.49 2.22 | 0.00 0.01 0.01 | 0.00 0.00 | 1.66 1.66", "Ga5 | -2.58 1.49 2.19 | -0.01 0.01 0.01 | 0.00 0.00 | 1.67 1.66", "N7 | 0.68 -0.39 -3.57 | -0.01 0.00 -0.02 | 0.01 0.00 | -1.69 -1.70", "Ga6 | 2.34 -1.34 -3.19 | 0.01 0.00 0.11 | 0.02 0.00 | 1.67 1.67", "Ga7 | 2.30 -3.28 -0.41 | 0.02 0.09 -0.05 | 0.02 0.00 | 1.67 1.68", "Ga8 | 4.00 -0.34 -0.41 | -0.06 -0.06 -0.05 | 0.02 0.00 | 1.67 1.68", "N8 | 3.89 -4.10 -1.09 | 0.01 -0.03 0.01 | 0.05 0.00 | -1.66 -1.69", "N9 | 5.51 -1.31 -1.09 | 0.03 0.01 0.01 | 0.05 0.00 | -1.66 -1.69"]}, "curves_in_HSE06": {"columns": "x | Q in u½Å | the cell's energy in eV above its own minimum, of Ca_Ga–Li_i(+1) | of Ca_Ga–Li_i(0). Brackets mark a point that the curve leaves out, as one charge's electrons are changing their state there or before it, and a dash one that wasn't obtained.", "points": ["-2.60 | -4.70 | 2.584 | 5.372", "-1.22 | -2.20 | 0.594 | 2.226", "-0.59 | -1.06 | 0.141 | 1.188", "0.00 | 0.00 | 0.000 | 0.488", "0.25 | 0.45 | 0.025 | 0.279", "0.50 | 0.90 | 0.100 | 0.126", "0.75 | 1.35 | 0.220 | 0.032", "1.00 | 1.80 | (0.370) | 0.000", "1.53 | 2.75 | (0.637) | 0.147", "2.06 | 3.71 | – | 0.610", "2.58 | 4.66 | – | 1.410", "3.12 | 5.64 | – | 2.610"]}, "host_crystal": {"primitive_cell_Å": ["3.1839 0.0000 0.0000", "-1.5920 2.7574 0.0000", "0.0000 0.0000 5.1846"], "supercell_matrix": [[3, -1, 1], [-2, -3, 2], [1, -2, -2]], "nearest_image_Å": 12.6, "means_over_directions_in_r²SCAN": {"optical_permittivity": 5.43, "static_permittivity": 9.95, "mean_longitudinal_optical_phonon_meV": 91}, "masses_of_one_band_and_valley_in_HSE06": {"electron": {"density_of_states": 0.2, "harmonic_mean": 0.2}, "hole": {"density_of_states": 1.4, "harmonic_mean": 0.51}}}, "notes_on_the_results": {"notes_with_values_in_HSE06_unless_they_name_another_method": ["This Ca_Ga–Li_i(0) lies 0.04 eV above the lowest that was found at that charge. The level between the two charges' lowest states is at 0.28 eV from the valence band's edge.", "In r²SCAN the level lies outside the gap, so one of the two charges would give up its carrier to a band."]}, "run_times": ["HSE06 relaxation and search for lower electronic states in our DFT code, 3 runs (157 atoms): 21 to 24 s each on one H100.", "HSE06 in our DFT code: both charges' relaxations, the points of both curves, and the searches for lower electronic states (157 atoms): 182 s on one H100.", "HSE06 relaxation of the perfect supercell, and band edges in the primitive cell, in our DFT code (156 atoms): 19 s on one H200.", "HSE06 electron–phonon couplings with the band edges in our DFT code (157 atoms): 118 s on one H100.", "DD-r²SCAN in our DFT code: both charges' relaxations, the points of both curves, and the searches for lower electronic states (157 atoms): 194 s on one H100.", "DD-r²SCAN relaxation of the perfect supercell, and band edges in the primitive cell, in our DFT code (156 atoms): 17 s on one H200.", "HISS in our DFT code: both charges' relaxations, the points of both curves, and the searches for lower electronic states (157 atoms): 224 s on one H100.", "HISS relaxation of the perfect supercell, and band edges in the primitive cell, in our DFT code (156 atoms): 28 s on one H200.", "r²SCAN in our DFT code: both charges' relaxations, the points of both curves, and the searches for lower electronic states (157 atoms): 841 s on 32 vCPUs (AMD EPYC 9755).", "r²SCAN relaxation of the perfect supercell, and band edges in the primitive cell, in our DFT code (156 atoms): 12 s on one H200."]}